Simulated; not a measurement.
{"formula": "Sc2TiSnC", "space_group": "P4/mmm", "property": "Bader charges", "method": {"name": "r²SCAN, with Bader's analysis of the density", "program": "our DFT code", "known_error": "In our tests on over 100 crystals, our DFT code's and VASP's mean charges of an element differed by 0.01 e in the median, and by about 0.3 e at most, in perchlorates, where our DFT code's match a calculation with all the electrons."}, "notes": ["A Bader charge is not an oxidation state: in a salt it's usually smaller, and in an alloy it also counts how the atoms share the space.", "Our own script averages the atoms' charges, and gives any maximum of the density on a bond between two like atoms of a non-metal or metalloid to those atoms.", "Electrons between the atoms, as in an electride, count as an atom's unless the density has a maximum there.", "The values leave out spin–orbit coupling.", "The remaining notes are on the crystal's structure and ground state.", "r²SCAN can give a metal moments that are too large, or that the real one lacks, and can choose the wrong order."], "structure": {"cell": {"a": 4.525, "c": 4.257}, "sites": [["Sc", "2e", 0, 0.5, 0.5], ["Ti", "1a", 0, 0, 0], ["Sn", "1c", 0.5, 0.5, 0], ["C", "1b", 0, 0, 0.5]], "relaxed_in": "r²SCAN", "starting_structure": "a calculated one from the Alexandria database"}, "values": {"mean_charges_e": {"Sc": 1.53, "Ti": 1.23, "Sn": -1.95, "C": -2.33}, "mean_basin_volumes_Å3": {"Sc": 11.2, "Ti": 12.6, "Sn": 35.8, "C": 16.4}}, "ground_state": {"method": "r²SCAN", "program": "our DFT code", "energy_above_hull_meV_per_atom": 58, "magnetic_order": "antiferromagnetic"}, "run_times": {"this_property": ["Our DFT code, r²SCAN single point with Bader charges (10 atoms, 504 k-points, spin-polarised): 47 s on 4 vCPUs (AMD EPYC)."]}}